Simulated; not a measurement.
{"formula": "ErAu", "space_group": "Pm-3m", "property": "relaxed structure and ground state", "method": {"name": "LAK", "program": "VASP 6.6.1", "in_general": "The crystal is relaxed with density functional theory in VASP, a plane-wave PAW code, using LAK, a meta-GGA functional, with spin. DFT starts from a learned potential's guess (PET-MAD or PET-OMat) where that lies near the starting structure, and from the starting structure too where the guess goes far. A few collinear magnetic orders are tried wherever a moment survives, and the relaxation keeps the starting symmetry unless such an order lowers it. All this is at 0 K, for perfectly ordered crystals, without zero-point energy, spin–orbit coupling, a Hubbard U or long-range dispersion forces. VASP gives the energies, forces and stresses, and our own optimiser moves the atoms and the cell, with the stress corrected for the finite cutoff.", "caveats": ["Holding 4f in the core can leave false steps in formation energy against La and Lu, which keep it in the valence. We haven't measured them in LAK. A frozen 4f shell overstates the lanthanides' contraction. In our r²SCAN tests against measured cells, insulators' volumes were typically 2% too large with Pr or Nd and 1 to 2% too small with Dy to Tm, against 0.5% too large with Y, La or Lu.", "Our PAW files hold the 4f electrons of Er in the core, as those of a trivalent ion, so its 4f moments and levels are left out unless a method treats that shell by name."]}, "notes": ["Er is calculated as trivalent, with its 4f electrons held in the core, so their moment and levels are left out.", "Holding 4f in the core can leave false steps in formation energy against La and Lu, which keep it in the valence. We haven't measured them in LAK. A frozen 4f shell overstates the lanthanides' contraction. In our r²SCAN tests against measured cells, insulators' volumes were typically 2% too large with Pr or Nd and 1 to 2% too small with Dy to Tm, against 0.5% too large with Y, La or Lu."], "structure": {"cell": {"a": 3.594}, "sites": [["Er", "1a", 0, 0, 0], ["Au", "1b", 0.5, 0.5, 0.5]], "relaxed_in": "LAK", "starting_structure": "a measured one from the Crystallography Open Database", "before_relaxation": {"space_group": "Pm-3m", "cell": {"a": 3.535}, "sites": [["Er", "1a", 0, 0, 0], ["Au", "1b", 0.5, 0.5, 0.5]]}}, "values": {"volume_Å3_per_atom": 23.22, "density_g_per_cm3": 13.02, "formation_energy_eV_per_atom": -0.843, "band_gap_eV": 0.0, "magnetic_order_without_4f_moments": "none"}, "measured": ["Measured at an unlisted temperature: a = 3.535 Å (McMasters et al., Journal of the Less Common Metals, 1971; COD 1510124). The relaxed volume is 5.1% larger."], "notes_on_the_results": {"notes": ["Relaxed ErAu: space group Pm-3m, 2 atoms in the primitive cell, 23.22 Å³ per atom, 13.02 g/cm³", "Neighbours: Er has 8 Au at 3.11 Å and 6 Er at 3.59 Å. Au has 8 Er at 3.11 Å and 6 Au at 3.59 Å.", "Formation energy: −0.843 eV per atom, from hcp Er (space group P6_3/mmc, with weak ferromagnetic 5d moments in LAK) and fcc Au (space group Fm-3m).", "Magnetism: no moments. No lower state came from starting with parallel or opposed spins. Er's 4f moment is left out, since its 4f electrons are held in the core.", "Band gap (LAK): none, so it is a metal. The density of states at the Fermi level, averaged over about 0.1 eV, is 0.48 per eV per atom."]}, "run_times": {"this_calculation": ["VASP, LAK single point, 6 runs (light settings): from 20 s (2 atoms, 864 k-points) to 2.2 min (4 atoms, 432 k-points, spin-polarised) on 4 vCPUs, summing to 6.5 min.", "The learned potential PET-OMat, finite-difference Hessian to precondition DFT's relaxation, 2 runs (2 atoms): 11 s each on 4 vCPUs (Intel Xeon).", "VASP, LAK relaxation, 2 runs (2 atoms, 3 steps): 89 s (11×11×11 k-mesh) and 1.9 min (2,916 k-points) on 4 vCPUs.", "VASP, LAK single point with band energies (2 atoms, 11×11×11 k-mesh, bands at 118 k-points): 58 s on 4 vCPUs (Intel Xeon).", "Together these used 45 vCPU-minutes."]}}